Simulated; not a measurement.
{"formula": "CoCu2Al3", "space_group": "P4/mmm", "property": "relaxed structure and formation energy", "method": {"name": "r²SCAN", "program": "dft", "known_error": "On magnetic metals in our tests, it missed measured formation enthalpies by 0.08 eV per atom and volumes by 2% on average. Its competing phases and elements may have used any of our builds. Put on one zero, their energies agreed within 0.13 meV per atom in nine of ten, but about one magnetic run in fifty ended in another state."}, "notes": ["A learned potential took the relaxation's first steps, and DFT finished it. No distortion of lower symmetry was looked for, except any that an order of spins or orbitals brings, so the crystal may be unstable against one.", "The hull is built from a list of measured and predicted phases of these elements, in the same method. Most of those were relaxed by a learned potential and then loosely by DFT, which in a few left the potential's cell as it was.", "In our tests the cohesive energies of 22 transition metals missed by 0.4 eV per atom on average, and a compound carries its elements' errors in proportion.", "The states at the Fermi level are averaged over about 0.1 eV.", "A label such as Al1 counts that element's sites, in the structure's order.", "The formation energy is relative to ferromagnetic fcc Co (lower in r²SCAN than its usual form), fcc Cu and fcc Al.", "Our list of phases has no other structure of this formula, so none was compared.", "r²SCAN puts the magnetic metals Cr, Fe and Co too low in energy beside many of their compounds, so one that has been made can seem unstable, most of all where that element is among its competing phases. In our tests, the formation energies of CoSb, Co₂P, Zr₂Co, HfCo₂, FeGe, FeSi and Cr₃Si lay about 0.1 to 0.2 eV per atom above measured ones, but those of Pt's alloys with Cr or Fe (CrPt₃, FePt, FePt₃ and Fe₃Pt) lay about as far below.", "r²SCAN can give a metal moments that are too large, or that the real one lacks, and can choose the wrong order."], "values": {"formation_energy_eV_per_atom": -0.346, "energy_above_hull_meV_per_atom": 3, "cohesive_energy_eV_per_atom": 4.23, "band_gap_eV": 0.0, "states_at_fermi_level_per_eV_per_atom": 0.17, "unenhanced_sommerfeld_coefficient_mJ_per_K2_per_mol_of_atoms": 0.4, "density_g_per_cm3": 5.96, "volume_Å3_per_atom": 12.4, "magnetic_order": "ferromagnetic", "kind_of_order_is_decided_in_this_method": true, "net_moment_μB_per_formula_unit": 0.72, "dimensions_of_bonding": 3, "is_polar": false, "nearest_neighbours_Å": {"Co–Al": 2.46, "Cu–Al": 2.55}, "neighbours": {"Co": "8 Al at 2.46 Å and 2 Cu at 2.87 Å", "Cu": "8 Al (4 at 2.55 and 4 at 2.56 Å), 1 Co at 2.87 Å and 4 Cu at 2.92 Å", "Al1": "8 Cu at 2.55 Å and 4 Al at 2.92 Å", "Al2": "4 Co at 2.46 Å, 4 Cu at 2.56 Å and 5 Al (1 at 2.69 and 4 at 2.92 Å)"}, "shortest_distances_of_other_pairs_Å": {"Co–Co": 2.92}, "lowest_mixture_of_other_formulas": [{"formula": "CoCuAl3", "space_group": "P3m1", "share_of_atoms": 0.463, "formation_energy_eV_per_atom": -0.378, "structure_is_from": "our own calculations"}, {"formula": "CoCuAl2", "space_group": "P4/mmm", "share_of_atoms": 0.296, "formation_energy_eV_per_atom": -0.402, "structure_is_from": "Alexandria"}, {"formula": "Cu9Al4", "space_group": "P-43m", "share_of_atoms": 0.241, "formation_energy_eV_per_atom": -0.23, "structure_is_from": "the Materials Project"}], "energy_above_that_mixture_meV_per_atom": 3}, "structure": {"cell": {"a": 2.915, "c": 8.758}, "sites": [["Co", "1a", 0, 0, 0], ["Cu", "2g", 0, 0, 0.3277], ["Al", "1d", 0.5, 0.5, 0.5], ["Al", "2h", 0.5, 0.5, 0.1538]], "relaxed_in": "r²SCAN", "before_relaxation": {"source": "a calculated one from the Alexandria database", "space_group": "P4/mmm", "cell": {"a": 2.942, "c": 8.834}, "sites": [["Co", "1a", 0, 0, 0], ["Cu", "2g", 0, 0, 0.3282], ["Al", "1d", 0.5, 0.5, 0.5], ["Al", "2h", 0.5, 0.5, 0.1535]]}}, "notes_on_the_results": {"notes": ["The relaxed crystal is itself among the listed phases, one from Alexandria."]}, "run_times": {"relaxation_and_ground_state": ["The learned potential PET-OMat, first guess at the structure, which DFT may not use (6 atoms): 10 s on 4 vCPUs (AMD EPYC).", "r²SCAN single point, 11 runs: from 5 s (6 atoms, 432 k-points, light settings) to 22 s (12 atoms, 216 k-points, spin-polarised, light settings) on 4 vCPUs (AMD EPYC), summing to 2.1 min.", "r²SCAN single point, 5 runs (spin-polarised): from 10 s (12 atoms, 576 k-points) to 20 s (24 atoms, 288 k-points) on 16 vCPUs (AMD EPYC), summing to 76 s.", "r²SCAN relaxation (6 atoms, 486 k-points, spin-polarised, 6 steps): 15 s on 4 vCPUs (AMD EPYC).", "r²SCAN relaxation, 2 runs (spin-polarised): 11 s (6 atoms, 1,152 k-points, 4 steps) and 15 s (12 atoms, 576 k-points, 5 steps) on 16 vCPUs (AMD EPYC).", "r²SCAN single point, 2 runs (12 atoms, spin-polarised, light settings): 35 s (243 k-points) and 39 s (216 k-points) on 4 vCPUs (AMD EPYC).", "r²SCAN single point with band energies (6 atoms, 1,152 k-points, bands at 278 k-points, spin-polarised): 10 s on 16 vCPUs (AMD EPYC).", "Together these used 45 vCPU-minutes."]}}